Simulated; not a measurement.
{"formula": "Na2NbSe3", "space_group": "P-1", "property": "refractive index and optical absorption", "method": {"name": "r²SCAN by independent particles, moved to HSE06's gap, without excitons, local fields, phonons or spin–orbit coupling", "program": "dft", "known_error": "In our tests on 54 crystals with direct gaps over 1.2 eV, it missed the refractive index measured below the gap by 3% on average, while Abbe numbers were about a quarter too high, and absorption near the edge was often only half the measured."}, "notes": ["The onsets share the error of HSE06's gap. In our tests on 150 semiconductors to which it gave 1 to 4 eV, HSE06 missed the measured gap by 0.3 eV on average, and was up to about 1 eV too narrow in ionic ones.", "Coordinates of k are in the reciprocal axes of the conventional cell."], "caution": "Some of these results are doubtful; see the notes after them.", "values": {"refractive_index_at_long_wavelengths": 2.92, "electronic_permittivity": 8.51, "refractive_index_at_589_nm": 3.39, "refractive_index_at_589_nm_by_polarisation": {"at 40° from c": 3.01, "at 30° from a": 3.18, "at 60° from a": 3.91}, "birefringence_at_long_wavelengths": 0.426, "birefringence_at_589_nm": 0.908, "abbe_number": null, "onset_of_direct_absorption_at_1_per_μm_eV": 1.27, "onset_above_band_gap_eV": 0.04, "onset_of_direct_absorption_at_10_per_μm_eV": 1.54, "direct_absorption_at_589_nm_per_μm": 6.2, "efficiency_of_an_ideal_solar_cell_0.5_μm_thick_by_direct_absorption_percent": 30.8}, "structure": {"cell": {"a": 6.686, "b": 6.697, "c": 7.313, "alpha": 82.32, "beta": 71.21, "gamma": 61.31}, "sites": [["Na", "1a", 0, 0, 0], ["Na", "1f", 0.5, 0, 0.5], ["Na", "2i", 0.129, 0.6991, 0.4994], ["Nb", "2i", 0.3615, 0.3662, 0.0029], ["Se", "2i", 0.0646, 0.3716, 0.7904], ["Se", "2i", 0.302, 0.993, 0.2076], ["Se", "2i", 0.4363, 0.6429, 0.754]], "relaxed_in": "r²SCAN", "starting_structure": "a calculated one from the Alexandria database"}, "ground_state": {"method": "r²SCAN", "program": "dft", "energy_above_hull_meV_per_atom": 33, "magnetic_order": "none"}, "notes_on_the_results": {"notes": ["Every transition is moved up by 0.58 eV, which makes the least direct gap 1.26 eV, as in HSE06. The band gap in HSE06 is 1.23 eV, and without phonons nothing is absorbed between the two.", "The transition across r²SCAN's least direct gap, at a point near k = (0.3, −0.19, 0.28), is weak: its Kane energy 2|p|²/m is 0.04 eV, as a mean over polarisations. No transition at that point up to 3.0 eV higher has a mean Kane energy of 1 eV.", "The polarisations' onsets lie close together: their spread, from where one reaches 1 per μm to where all do, is 0.04 eV.", "Up to 8 eV, the mean ε₂, smoothed by 0.1 eV, has peaks of 4.5 at 1.6 eV, 10 at 3.1 eV, 7.6 at 4.2 eV and 7.5 at 5.7 eV.", "Light of 589 nm lies above the direct gap, so the index there is the real part of a complex one, which we haven't tested and which can change fast with the wavelength. The mean index rises by 0.5038 from 656 to 486 nm, for an Abbe number of 4.8, which doesn't count, since the crystal absorbs at or near those wavelengths.", "Sunlight (AM1.5G) offers 38.4 mA/cm² above the band gap of 1.23 eV, of which a film 500 nm thick on a mirror, with no reflection at its front, absorbs 35.7. With only the radiative loss of a perfect absorber with that gap, a film's efficiency would be 30.8%.", "The remaining notes are on the crystal's structure and ground state.", "At its size, the gap in r²SCAN is typically 20 to 40% too narrow, by our tests, and can be under half the real one."]}, "run_times": {"this_property": ["HSE06 single point with band energies (12 atoms, 60 k-points, bands at 10 k-points): 1.8 min on 16 vCPUs (Intel Xeon).", "r²SCAN single point with independent-particle optics (12 atoms, 150 k-points, 140 bands, k·p interpolation between the k-points): 29 s on 16 vCPUs (AMD EPYC).", "r²SCAN single point with independent-particle optics (12 atoms, 150 k-points, 1 k-point for the optics, 28 empty bands): 16 s on 16 vCPUs (AMD EPYC).", "Together these used 40 vCPU-minutes."]}}